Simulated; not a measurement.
{"material": "Al₀.₃₇₅Ga₀.₆₂₅N/In₀.₁₈₇₅Al₀.₅Ga₀.₃₁₂₅N on GaN(0001)", "family": "junctions of wurtzite nitrides and oxides", "design": {"substrate": "GaN", "face": "0001", "first": "Al0.375Ga0.625N", "second": "In0.1875Al0.5Ga0.3125N"}, "junction": "Al₀.₃₇₅Ga₀.₆₂₅N/In₀.₁₈₇₅Al₀.₅Ga₀.₃₁₂₅N on GaN(0001)", "substrate": "GaN", "face": "0001", "method": "VASP. Each layer is strained to the substrate's lattice and relaxed in r²SCAN+rVV10. Its band edges are HSE06's, plus the shift that spin–orbit coupling gives the valence edge in r²SCAN. A superlattice of the two, relaxed in r²SCAN, lines them up. An alloy's conduction edge is the centre of its lowest unfolded valley.", "check_against_measurements": {"summary": "Against ten measured wurtzite junctions, all with GaN or ZnO as one side, changes in the barrier for holes were worse than predicting none. That comes from ScAlN on GaN, which missed a second-hand value (Jin et al., 2020, as quoted by Lonergan et al., 2026) by 0.79 eV. Our DFT code gives the same barrier within 0.01, and the cause is unchecked. Scandium was left out of these rules after that was seen. The other nine missed by 0.07 on average, where their measured barriers average only 0.11 and none is over 0.25, so they miss the bar too. Of four barriers for electrons, two came out at about half the measured value, and one at over twice it. Larger barriers are unchecked, and the gaps weren't scored.", "properties": {"barrier for electrons": {"bar": "missed, with only four measured junctions against the six needed, which were 0.18 eV off on barriers that average 0.33", "least_change_taken_as_resolved": "0.35 eV"}, "barrier for holes": {"bar": "missed, with an error in a change of 0.25 eV, or 0.09 without one junction with scandium, where predicting no change has 0.17 and the bar is half of that", "least_change_taken_as_resolved": "0.35 eV"}}, "failed": {"barrier for holes, counting one junction with scandium, which was then left out of the family": "an error in a change of 0.25 eV, against a bar of 0.09 and 0.17 for predicting no change"}}, "limits": "The atoms are at rest and the interfaces abrupt. Each layer is taken as coherent and uniform, whether or not it could be grown so. This method's gaps are mostly too small, by up to about 0.3 eV in cubic III–V compounds, 0.5 in cubic II–VI ones and 0.9 in ZnO, so it can close a narrow gap that is really open. On this polar face the layers' polarisation gives them fields. The barriers are the steps at the interfaces, without those. An alloy's small cell can split its top valence bands without any strain, which lifts its valence edge. The small cell also mixes the valleys, so the conduction edge can lie 0.3 eV above the cell's lowest level, and is then uncertain by about 0.1. The line-up is the mean over two cuts of the alloy's cell, of which the first is shown.", "definition": "A barrier is the step in energy that a carrier meets in passing from the first layer into the second, as the mean of the superlattice's two interfaces. For electrons it is the second layer's conduction edge less the first's, and for holes the first layer's valence edge less the second's.", "barriers_eV": {"HSE06": {"electrons": -0.408, "holes": -0.102}, "HSE06 with spin–orbit coupling": {"electrons": -0.408, "holes": -0.104}}, "alignment_as_calculated": "of type I, with both carriers in the second layer, though its smaller barrier is near enough to zero for the method's error to change the type", "fields_along_0001_in_the_superlattices_layers_MV_per_cm": [1.4, -1.3], "first_layer": {"material": "Al0.375Ga0.625N", "cell": "one special quasirandom structure of 32 atoms", "unstrained_a_by_Vegards_law_A": 3.152, "mean_strain_in_plane_percent": 0.95, "strain_along_growth_axis_percent": -0.32, "mean_tensile_stress_in_plane_GPa": 4.6, "mean_bond_lengths_A": {"Al–N": 1.905, "Ga–N": 1.954}, "band_gap_eV": {"HSE06": 3.881, "HSE06 with spin–orbit coupling": 3.881}, "HSE06_valleys_above_conduction_edge_eV": {"Γ": [0.0], "U": [1.75, 1.75, 1.75], "K": [2.44], "M": [2.48, 2.48, 2.48]}, "r2SCAN_splitting_of_top_two_valence_bands_by_strain_and_the_cells_low_symmetry_eV": 0.099, "structure_before_relaxing": {"cell_A": [[6.364, 0.0, 0.0], [-3.182, 5.511, 0.0], [0.0, 0.0, 10.146]], "symbols": ["Al", "N", "Ga", "N", "Ga", "N", "Al", "N", "Ga", "N", "Al", "N", "Ga", "N", "Ga", "N", "Ga", "N", "Ga", "N", "Ga", "N", "Al", "N", "Ga", "N", "Ga", "N", "Al", "N", "Al", "N"], "positions_A": [[0.0, 1.837, 1.268], [0.0, 1.837, 3.171], [1.591, 0.919, 3.805], [1.591, 0.919, 0.634], [0.0, 1.837, 6.341], [0.0, 1.837, 8.244], [1.591, 0.919, 8.878], [1.591, 0.919, 5.707], [-1.591, 4.593, 1.268], [-1.591, 4.593, 3.171], [0.0, 3.674, 3.805], [0.0, 3.674, 0.634], [-1.591, 4.593, 6.341], [-1.591, 4.593, 8.244], [0.0, 3.674, 8.878], [0.0, 3.674, 5.707], [3.182, 1.837, 1.268], [3.182, 1.837, 3.171], [4.773, 0.919, 3.805], [4.773, 0.919, 0.634], [3.182, 1.837, 6.341], [3.182, 1.837, 8.244], [4.773, 0.919, 8.878], [4.773, 0.919, 5.707], [1.591, 4.593, 1.268], [1.591, 4.593, 3.171], [3.182, 3.674, 3.805], [3.182, 3.674, 0.634], [1.591, 4.593, 6.341], [1.591, 4.593, 8.244], [3.182, 3.674, 8.878], [3.182, 3.674, 5.707]]}, "structure_after_relaxing": {"cell_A": [[6.364, 0.0, 0.0], [-3.182, 5.511, 0.0], [0.0, 0.0, 10.171]], "symbols": ["Al", "N", "Ga", "N", "Ga", "N", "Al", "N", "Ga", "N", "Al", "N", "Ga", "N", "Ga", "N", "Ga", "N", "Ga", "N", "Ga", "N", "Al", "N", "Ga", "N", "Ga", "N", "Al", "N", "Al", "N"], "positions_A": [[-0.002, 1.834, 1.246], [-0.004, 1.877, 3.152], [1.586, 0.923, 3.79], [1.552, 0.937, 0.621], [-0.001, 1.841, 6.356], [0.001, 1.798, 8.308], [1.588, 0.919, 8.894], [1.592, 0.921, 5.737], [-1.595, 4.593, 1.25], [-1.559, 4.571, 3.209], [0.002, 3.669, 3.798], [0.002, 3.635, 0.662], [-1.585, 4.591, 6.354], [-1.621, 4.614, 8.312], [0.005, 3.674, 8.888], [0.036, 3.692, 5.708], [3.184, 1.838, 1.224], [3.185, 1.839, 3.176], [4.777, 0.92, 3.801], [4.812, 0.934, 0.611], [3.184, 1.835, 6.376], [3.182, 1.834, 8.344], [4.777, 0.913, 8.883], [4.772, 0.88, 5.758], [1.593, 4.595, 1.251], [1.557, 4.574, 3.203], [3.179, 3.675, 3.812], [3.179, 3.68, 0.59], [1.587, 4.592, 6.354], [1.622, 4.614, 8.257], [3.177, 3.679, 8.87], [3.148, 3.691, 5.768]]}}, "second_layer": {"material": "In0.1875Al0.5Ga0.3125N", "cell": "one special quasirandom structure of 32 atoms", "unstrained_a_by_Vegards_law_A": 3.209, "mean_strain_in_plane_percent": -0.84, "strain_along_growth_axis_percent": 0.8, "mean_tensile_stress_in_plane_GPa": -3.3, "mean_bond_lengths_A": {"Al–N": 1.904, "Ga–N": 1.951, "In–N": 2.094}, "band_gap_eV": {"HSE06": 3.371, "HSE06 with spin–orbit coupling": 3.369}, "HSE06_valleys_above_conduction_edge_eV": {"Γ": [0.0], "U": [1.97, 1.9, 1.91], "K": [2.52], "M": [2.86, 2.9, 2.83]}, "r2SCAN_splitting_of_top_two_valence_bands_by_strain_and_the_cells_low_symmetry_eV": 0.08, "structure_before_relaxing": {"cell_A": [[6.364, 0.0, 0.0], [-3.182, 5.511, 0.0], [0.0, 0.0, 10.403]], "symbols": ["Al", "N", "Ga", "N", "Al", "N", "Ga", "N", "Al", "N", "In", "N", "Al", "N", "Ga", "N", "Al", "N", "Al", "N", "Ga", "N", "In", "N", "Al", "N", "Al", "N", "In", "N", "Ga", "N"], "positions_A": [[0.0, 1.837, 1.3], [0.0, 1.837, 3.251], [1.591, 0.919, 3.901], [1.591, 0.919, 0.65], [0.0, 1.837, 6.502], [0.0, 1.837, 8.452], [1.591, 0.919, 9.102], [1.591, 0.919, 5.851], [-1.591, 4.593, 1.3], [-1.591, 4.593, 3.251], [0.0, 3.674, 3.901], [0.0, 3.674, 0.65], [-1.591, 4.593, 6.502], [-1.591, 4.593, 8.452], [0.0, 3.674, 9.102], [0.0, 3.674, 5.851], [3.182, 1.837, 1.3], [3.182, 1.837, 3.251], [4.773, 0.919, 3.901], [4.773, 0.919, 0.65], [3.182, 1.837, 6.502], [3.182, 1.837, 8.452], [4.773, 0.919, 9.102], [4.773, 0.919, 5.851], [1.591, 4.593, 1.3], [1.591, 4.593, 3.251], [3.182, 3.674, 3.901], [3.182, 3.674, 0.65], [1.591, 4.593, 6.502], [1.591, 4.593, 8.452], [3.182, 3.674, 9.102], [3.182, 3.674, 5.851]]}, "structure_after_relaxing": {"cell_A": [[6.364, 0.0, 0.0], [-3.182, 5.511, 0.0], [0.0, 0.0, 10.433]], "symbols": ["Al", "N", "Ga", "N", "Al", "N", "Ga", "N", "Al", "N", "In", "N", "Al", "N", "Ga", "N", "Al", "N", "Al", "N", "Ga", "N", "In", "N", "Al", "N", "Al", "N", "In", "N", "Ga", "N"], "positions_A": [[0.015, 1.816, 1.326], [-0.008, 1.712, 3.185], [1.581, 0.901, 3.899], [1.599, 0.923, 0.677], [0.003, 1.837, 6.496], [0.082, 1.878, 8.387], [1.587, 0.929, 9.116], [1.556, 0.888, 5.883], [-1.606, 4.601, 1.273], [-1.717, 4.639, 3.14], [-0.025, 3.674, 3.896], [-0.007, 3.658, 0.743], [-1.604, 4.588, 6.532], [-1.61, 4.589, 8.463], [-0.021, 3.649, 9.17], [-0.124, 3.615, 6.001], [3.165, 1.835, 1.362], [3.199, 1.854, 3.265], [4.79, 0.926, 3.835], [4.761, 0.922, 0.884], [3.19, 1.859, 6.426], [3.082, 1.902, 8.384], [4.755, 0.964, 9.207], [4.822, 1.049, 5.746], [1.607, 4.581, 1.33], [1.712, 4.65, 3.227], [3.203, 3.683, 3.843], [3.187, 3.649, 0.724], [1.631, 4.603, 6.528], [1.588, 4.491, 8.629], [3.187, 3.653, 9.189], [3.33, 3.661, 5.733]]}}, "superlattice_before_relaxing": {"cell_A": [[6.364, 0.0, 0.0], [-3.182, 5.511, 0.0], [0.0, 0.0, 30.906]], "symbols": ["Al", "N", "Ga", "N", "Ga", "N", "Al", "N", "Ga", "N", "Al", "N", "Ga", "N", "Ga", "N", "Ga", "N", "Ga", "N", "Ga", "N", "Al", "N", "Ga", "N", "Ga", "N", "Al", "N", "Al", "N", "Al", "N", "Ga", "N", "Ga", "N", "Al", "N", "Ga", "N", "Ga", "N", "Ga", "N", "Ga", "N", "Al", "N", "Ga", "N", "Al", "N", "Ga", "N", "Al", "N", "In", "N", "Al", "N", "Ga", "N", "Al", "N", "Al", "N", "Ga", "N", "In", "N", "Al", "N", "Al", "N", "In", "N", "Ga", "N", "Al", "N", "Ga", "N", "Al", "N", "In", "N", "Al", "N", "Al", "N", "Al", "N", "Al", "N"], "positions_A": [[-0.002, 1.834, 1.246], [-0.004, 1.877, 3.152], [1.586, 0.923, 3.79], [1.552, 0.937, 0.621], [-0.001, 1.841, 6.356], [0.001, 1.798, 8.308], [1.588, 0.919, 8.894], [1.592, 0.921, 5.737], [-1.595, 4.593, 1.25], [-1.559, 4.571, 3.209], [0.002, 3.669, 3.798], [0.002, 3.635, 0.662], [-1.585, 4.591, 6.354], [-1.621, 4.614, 8.312], [0.005, 3.674, 8.888], [0.036, 3.692, 5.708], [3.184, 1.838, 1.224], [3.185, 1.839, 3.176], [4.777, 0.92, 3.801], [4.812, 0.934, 0.611], [3.184, 1.835, 6.376], [3.182, 1.834, 8.344], [4.777, 0.913, 8.883], [4.772, 0.88, 5.758], [1.593, 4.595, 1.251], [1.557, 4.574, 3.203], [3.179, 3.675, 3.812], [3.179, 3.68, 0.59], [1.587, 4.592, 6.354], [1.622, 4.614, 8.257], [3.177, 3.679, 8.87], [3.148, 3.691, 5.768], [-0.002, 1.834, 11.417], [-0.004, 1.877, 13.323], [1.586, 0.923, 13.961], [1.552, 0.937, 10.792], [-1.595, 4.593, 11.421], [-1.559, 4.571, 13.38], [0.002, 3.669, 13.969], [0.002, 3.635, 10.833], [3.184, 1.838, 11.395], [3.185, 1.839, 13.347], [4.777, 0.92, 13.972], [4.812, 0.934, 10.782], [1.593, 4.595, 11.422], [1.557, 4.574, 13.374], [3.179, 3.675, 13.983], [3.179, 3.68, 10.761], [0.015, 1.816, 16.582], [-0.008, 1.712, 18.442], [1.581, 0.901, 19.155], [1.599, 0.923, 15.933], [0.003, 1.837, 21.752], [0.082, 1.878, 23.643], [1.587, 0.929, 24.373], [1.556, 0.888, 21.139], [-1.606, 4.601, 16.529], [-1.717, 4.639, 18.396], [-0.025, 3.674, 19.153], [-0.007, 3.658, 15.999], [-1.604, 4.588, 21.788], [-1.61, 4.589, 23.72], [-0.021, 3.649, 24.427], [-0.124, 3.615, 21.257], [3.165, 1.835, 16.618], [3.199, 1.854, 18.522], [4.79, 0.926, 19.091], [4.761, 0.922, 16.141], [3.19, 1.859, 21.683], [3.082, 1.902, 23.64], [4.755, 0.964, 24.464], [4.822, 1.049, 21.003], [1.607, 4.581, 16.587], [1.712, 4.65, 18.483], [3.203, 3.683, 19.1], [3.187, 3.649, 15.98], [1.631, 4.603, 21.785], [1.588, 4.491, 23.886], [3.187, 3.653, 24.445], [3.33, 3.661, 20.989], [0.015, 1.816, 27.015], [-0.008, 1.712, 28.875], [1.581, 0.901, 29.588], [1.599, 0.923, 26.366], [-1.606, 4.601, 26.962], [-1.717, 4.639, 28.829], [-0.025, 3.674, 29.586], [-0.007, 3.658, 26.432], [3.165, 1.835, 27.051], [3.199, 1.854, 28.955], [4.79, 0.926, 29.524], [4.761, 0.922, 26.574], [1.607, 4.581, 27.02], [1.712, 4.65, 28.917], [3.203, 3.683, 29.533], [3.187, 3.649, 26.414]]}, "superlattice_after_relaxing": {"cell_A": [[6.364, 0.0, 0.0], [-3.182, 5.511, 0.0], [0.0, 0.0, 30.906]], "symbols": ["Al", "N", "Ga", "N", "Ga", "N", "Al", "N", "Ga", "N", "Al", "N", "Ga", "N", "Ga", "N", "Ga", "N", "Ga", "N", "Ga", "N", "Al", "N", "Ga", "N", "Ga", "N", "Al", "N", "Al", "N", "Al", "N", "Ga", "N", "Ga", "N", "Al", "N", "Ga", "N", "Ga", "N", "Ga", "N", "Ga", "N", "Al", "N", "Ga", "N", "Al", "N", "Ga", "N", "Al", "N", "In", "N", "Al", "N", "Ga", "N", "Al", "N", "Al", "N", "Ga", "N", "In", "N", "Al", "N", "Al", "N", "In", "N", "Ga", "N", "Al", "N", "Ga", "N", "Al", "N", "In", "N", "Al", "N", "Al", "N", "Al", "N", "Al", "N"], "positions_A": [[-0.006, 1.808, 1.267], [-0.003, 1.851, 3.171], [1.594, 0.912, 3.806], [1.555, 0.922, 0.629], [0.005, 1.835, 6.378], [0.004, 1.796, 8.333], [1.589, 0.917, 8.927], [1.6, 0.916, 5.755], [-1.607, 4.582, 1.278], [-1.564, 4.56, 3.232], [0.008, 3.655, 3.799], [0.002, 3.621, 0.78], [-1.578, 4.583, 6.376], [-1.618, 4.612, 8.338], [0.007, 3.672, 8.923], [0.042, 3.684, 5.718], [3.198, 1.828, 1.202], [3.192, 1.828, 3.168], [4.777, 0.905, 3.824], [4.82, 0.924, 0.549], [3.188, 1.828, 6.41], [3.185, 1.831, 8.376], [4.781, 0.911, 8.917], [4.774, 0.873, 5.781], [1.615, 4.592, 1.254], [1.572, 4.565, 3.21], [3.181, 3.658, 3.838], [3.189, 3.669, 0.536], [1.589, 4.583, 6.38], [1.624, 4.611, 8.285], [3.18, 3.679, 8.905], [3.151, 3.681, 5.793], [0.0, 1.837, 11.461], [-0.001, 1.885, 13.369], [1.592, 0.933, 14.013], [1.552, 0.938, 10.826], [-1.592, 4.596, 11.466], [-1.556, 4.577, 13.428], [0.003, 3.674, 14.032], [0.003, 3.637, 10.87], [3.185, 1.84, 11.429], [3.185, 1.844, 13.378], [4.775, 0.929, 14.022], [4.816, 0.936, 10.818], [1.594, 4.598, 11.468], [1.557, 4.579, 13.426], [3.179, 3.675, 14.03], [3.181, 3.685, 10.798], [0.002, 1.831, 16.526], [-0.029, 1.724, 18.394], [1.575, 0.917, 19.101], [1.599, 0.936, 15.969], [-0.0, 1.846, 21.725], [0.079, 1.881, 23.621], [1.582, 0.931, 24.353], [1.549, 0.898, 21.101], [-1.602, 4.612, 16.513], [-1.714, 4.645, 18.378], [-0.02, 3.682, 19.119], [0.005, 3.682, 15.954], [-1.611, 4.596, 21.751], [-1.616, 4.594, 23.692], [-0.029, 3.653, 24.401], [-0.129, 3.622, 21.229], [3.181, 1.845, 16.565], [3.209, 1.862, 18.479], [4.785, 0.941, 19.075], [4.766, 0.931, 15.979], [3.181, 1.866, 21.653], [3.075, 1.905, 23.618], [4.75, 0.969, 24.438], [4.818, 1.057, 20.984], [1.605, 4.611, 16.549], [1.708, 4.675, 18.449], [3.199, 3.694, 19.059], [3.178, 3.673, 15.985], [1.625, 4.609, 21.759], [1.582, 4.495, 23.866], [3.184, 3.656, 24.42], [3.321, 3.667, 20.957], [0.007, 1.813, 26.999], [-0.02, 1.705, 28.865], [1.58, 0.902, 29.562], [1.595, 0.919, 26.36], [-1.612, 4.594, 26.957], [-1.72, 4.623, 28.839], [-0.007, 3.668, 29.573], [-0.014, 3.655, 26.416], [3.166, 1.833, 27.036], [3.207, 1.848, 28.949], [4.789, 0.898, 29.517], [4.757, 0.92, 26.551], [1.603, 4.578, 26.989], [1.711, 4.641, 28.879], [3.18, 3.678, 29.528], [3.185, 3.645, 26.396]]}, "run_times": ["r²SCAN+rVV10 relaxation of a strained layer in VASP, 2 runs (32 atoms): 1,036 to 1,183 s each on 16 vCPUs (AMD EPYC).", "r²SCAN and HSE06 levels of a strained layer in VASP, 2 runs (32 atoms): 1,514 to 2,452 s each on 16 vCPUs (AMD EPYC, Intel Xeon).", "r²SCAN levels of a strained layer, without and with spin–orbit coupling, in VASP, 2 runs (32 atoms): 551 to 858 s each on 16 vCPUs (AMD EPYC).", "r²SCAN relaxation of the superlattice in VASP, 2 runs (96 atoms): 1,168 to 2,880 s each on 60 vCPUs (AMD EPYC)."]}